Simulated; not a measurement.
{"formula": "Mn3Pd2Au3", "space_group": "P-62m", "property": "Mössbauer parameters", "of": {"nucleus": "197Au"}, "method": {"name": "r²SCAN", "program": "dft", "known_error": "Those of linear gold(I) were 11 to 38% too small, and those of square-planar gold(III) up to 1.9 mm/s off, most of all where the measured one is near zero. These runs use the DFT code's usual PAW data, as the ground state did."}, "notes": ["The hyperfine field rests on the calculated magnetic order, leaves out its orbital and dipolar parts, which can be as large, and isn't given as a value. It has hardly been tested at this nucleus, and may be several times off.", "Spin–orbit coupling is left out, which can move the gradients at and beside Au. In our tests it moved some heavy elements' by next to nothing, and Bi's in Bi₂Se₃ by over half.", "The gradients are those of the magnetic state, whose order, uneven filling of the orbitals or slight distortion can give a site a gradient or an asymmetry that the structure's symmetry forbids.", "Where the asymmetry is near 1, the signs and Vzz's axis say little.", "A range runs over a site's atoms, which the magnetic state makes differ.", "The remaining notes are on the crystal's structure and ground state.", "r²SCAN can give a metal moments that are too large, or that the real one lacks, and can choose the wrong order.", "r²SCAN's large moments on Mn made several metals' volumes over 5% too large in our tests."], "caution": "The crystal's structure or ground state is in some doubt; see the notes after the results.", "values": {"sites": {"Au": {"isomer_shift_mm_per_s": null, "quadrupole_splitting_mm_per_s": {"from": -0.75, "to": 0.62}, "Vzz_1e21_V_per_m2": {"from": -7.1, "to": 5.13}, "asymmetry": {"from": 0.03, "to": 0.96}, "contact_hyperfine_field_T": null}}}, "structure": {"cell": {"a": 7.243, "c": 2.841}, "sites": [["Mn", "3f", 0.3915, 0, 0], ["Pd", "2d", "1/3", "2/3", 0.5], ["Au", "3g", 0.7633, 0, 0.5]], "relaxed_in": "r²SCAN", "starting_structure": "a calculated one from the Alexandria database"}, "ground_state": {"method": "r²SCAN", "program": "dft", "energy_above_hull_meV_per_atom": 60, "magnetic_order": "antiferromagnetic"}, "notes_on_the_results": {"notes": ["The parameters are for atoms at rest. Velocities are for the γ ray of 77.3 keV. The splitting has the sign of eQVzz, for the ground level's tabulated quadrupole moment Q of +547 mb (Stone, IAEA, INDC(NDS)-0833, 2021).", "At Au the isomer shift comes out as +1.81 to +2.16 mm/s.", "At Au the calculation gives a contact hyperfine field of zero.", "By Löwdin's projections in the DFT code, Au's d orbitals hold 9.72 electrons, and dxy + dx²−y² − (dxz + dyz)/2 − dz² is +0.02, with z along the axis of Vzz. These counts move charge from anions to cations, so they compare only between sites with like neighbours, and to about 0.03 electron. A positive imbalance makes Vzz more positive, but uneven p orbitals, which aren't counted, often outweigh it.", "The isomer shift is against a source in Pt, from the density at the nucleus by a straight line that is fitted to the measured shifts of 12 sites. It misses those by nearly a fifth of their range, so the shift isn't given as a value.", "The remaining notes are on the crystal's structure and ground state.", "In its magnetic order, a distortion strains the crystal by up to 0.6% and shifts atoms by up to 0.05 Å, which is averaged out in the structure that is given."]}, "run_times": {"this_property": ["r²SCAN single point with electric field gradients (16 atoms, 800 k-points, spin-polarised): 6.2 min on 16 vCPUs (Intel Xeon).", "r²SCAN single point with electric field gradients on a coarser k-mesh as a check (16 atoms, 384 k-points, spin-polarised): 2.2 min on 16 vCPUs (Intel Xeon).", "r²SCAN single point (16 atoms, 480 k-points, spin-polarised): 6.2 min on 16 vCPUs (Intel Xeon).", "Together these used 3.9 vCPU-hours."]}}